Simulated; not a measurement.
{"material": "amorphous Ta₅₈Nb₂₈Hf₁₄ oxide", "family": "optical oxide films and glasses", "design": {"base": "Ta", "second": "Hf", "second_percent": 14, "third": "Nb", "third_percent": 28, "fourth": null, "fourth_percent": 0}, "nominal_atomic_percent": {"Hf": 4.08, "Nb": 8.16, "O": 70.85, "Ta": 16.91}, "method": "One cell of this glass, which learned potentials quenched from the melt and DFT then relaxed. One cell's values scatter about the glass's. Springs kept the hot anions from pairing. So fast a quench leaves more disorder than a real glass has, and the composition may really crystallise or unmix. VASP then calculated the cells in r²SCAN+rVV10 at one k-point, without spin. A learned potential proposes how the ions follow a strain or a field, and directions in which it slides are pinned. That can leave one cell's modulus a fifth too high. The moduli are Voigt's averages, an upper bound. Neighbours are counted within 1.32 times the cation's usual distance to its three nearest anions, and their means are over the cations. The mean bond length averages each kind of bond's median. The formation energy is from the elements' crystals and molecules, with no correction. The electrons' responses are plain r²SCAN's. The spectrum is of independent electrons on a finer mesh, with the empty bands raised by HSE06's shift. Tauc's line is fitted where α is 30,000 to 200,000 per cm, and no gap is given where it ends well below the cells' lowest transitions. The index is at 633 nm, from ε∞ in a finite field, with that spectrum's dispersion.", "check_against_measurements": {"summary": "Against measurements on dense films and bulk glasses of oxides and oxynitrides, this method's mean error, and its root-mean-square error in a change, were: density 1% low and 5% (45 cases); Young's modulus 18% low and 21% (29 cases); index 1% high and 3% (34 cases); dielectric constant κ 3% low and 37% (76 cases); Tauc gap 13% low and 23% (31 cases, and 1 with no value). Over amorphous materials of all sorts, they were 1% high and 2% for 50 bond lengths, and 1% high and 13% for 53 coordination numbers. No formation energy or thermal conductivity was compared.", "properties": {"density": {"bar": "met", "least_change_taken_as_resolved": "12%"}, "Young's modulus": {"bar": "missed, with an error in a change of 21% (23% among films), against a bar of 11% and 64% for predicting no change", "least_change_taken_as_resolved": "26%"}, "refractive index": {"bar": "missed, with an error in a change of 4.1% among films, against a bar of 3.5% and 19% for predicting no change", "least_change_taken_as_resolved": "7%"}, "dielectric constant κ": {"bar": "missed, with an error in a change of 37% (45% among films), against a bar of 15% and 90% for predicting no change", "least_change_taken_as_resolved": "57%"}, "Tauc gap": {"bar": "missed, with an error in a change of 23%, against a bar of 9% and 39% for predicting no change", "least_change_taken_as_resolved": "26%"}, "mean bond length": {"bar": "missed, with an error in a change of 2.7% among films, against a bar of 2% and 22% for predicting no change", "least_change_taken_as_resolved": "4%"}, "mean coordination number": {"bar": "missed, with an error in a change of 13% (15% among films), against a bar of 10% and 69% for predicting no change", "least_change_taken_as_resolved": "17%"}}}, "atoms_in_the_cell": {"Hf": 4, "Nb": 8, "O": 68, "Ta": 16}, "density_g_per_cm3": 6.92, "youngs_modulus_gpa": 98.748, "mean_coordination": 5.786, "mean_bond_length_angstrom": 1.987, "formation_energy_ev_per_atom": -3.066, "static_dielectric_constant": 19.721, "refractive_index": 2.149, "tauc_gap_ev": 4.364, "bulk_modulus_gpa": 76.327, "shear_modulus_gpa": 38.442, "electronic_dielectric_constant": 4.417, "hse06_gap_between_levels_at_gamma_ev": 4.313, "failures": [], "structure_from_the_learned_potential": {"cubic_cell_side_angstrom": 10.995, "positions_angstrom": {"Hf": [[1.196, 2.002, 0.56], [7.7, 4.067, 4.26], [4.066, 5.141, 3.485], [10.515, 0.002, 3.879]], "Nb": [[10.936, 3.492, 5.383], [0.476, 10.053, 9.836], [0.604, 6.514, 4.176], [4.732, 8.056, 0.953], [7.489, 9.199, 10.065], [10.496, 4.456, 1.75], [7.688, 9.712, 2.439], [9.739, 10.463, 7.257]], "O": [[4.591, 6.612, 2.098], [7.005, 8.319, 3.538], [0.635, 3.211, 7.19], [6.602, 8.402, 1.015], [10.772, 10.509, 5.779], [9.707, 5.341, 0.132], [4.664, 3.57, 2.296], [6.898, 1.752, 8.36], [9.203, 8.619, 1.508], [9.338, 8.388, 6.527], [1.265, 3.853, 1.325], [5.914, 5.035, 4.313], [3.806, 8.101, 7.469], [5.36, 1.671, 6.228], [9.751, 7.228, 3.992], [4.921, 5.652, 7.774], [6.919, 4.481, 9.645], [0.98, 7.884, 5.418], [1.684, 6.993, 8.127], [4.327, 1.043, 3.527], [0.194, 4.522, 3.713], [10.187, 2.558, 1.213], [9.169, 3.611, 5.554], [4.338, 6.507, 5.313], [10.987, 1.923, 4.372], [9.115, 9.763, 9.296], [4.395, 3.101, 8.711], [9.475, 1.447, 7.032], [7.739, 10.625, 0.338], [7.862, 10.655, 6.678], [6.434, 10.973, 2.614], [7.24, 2.279, 1.12], [0.248, 5.605, 5.903], [10.053, 6.427, 8.365], [0.043, 6.447, 1.976], [3.468, 9.073, 4.284], [4.685, 0.362, 8.672], [7.9, 6.036, 5.25], [2.302, 10.123, 10.07], [10.957, 0.271, 0.178], [8.865, 9.745, 4.124], [3.365, 3.536, 4.738], [6.613, 4.067, 6.558], [0.051, 0.463, 8.547], [2.707, 1.758, 10.113], [0.649, 2.879, 9.652], [2.781, 1.944, 7.035], [0.247, 8.236, 10.6], [4.884, 1.129, 0.636], [9.116, 4.02, 8.369], [9.161, 0.342, 2.344], [6.607, 9.558, 8.531], [2.599, 4.805, 8.858], [3.976, 7.112, 10.341], [8.81, 4.403, 2.674], [2.299, 6.153, 3.551], [5.108, 9.533, 10.493], [2.273, 0.878, 1.781], [7.373, 6.354, 7.781], [6.796, 2.436, 3.707], [9.057, 1.759, 9.899], [2.356, 0.513, 4.799], [5.077, 10.194, 6.14], [3.677, 9.409, 1.715], [6.344, 7.899, 5.956], [0.984, 9.96, 3.081], [0.223, 9.118, 8.014], [8.317, 7.333, 10.292]], "Ta": [[2.4, 2.952, 8.582], [6.14, 3.439, 8.299], [0.155, 7.37, 7.151], [3.467, 6.539, 8.634], [6.078, 5.937, 6.141], [8.724, 1.328, 0.703], [10.007, 7.294, 0.576], [4.444, 8.47, 5.747], [5.598, 1.938, 2.295], [2.77, 10.577, 3.149], [6.177, 0.205, 7.333], [3.69, 1.814, 5.335], [10.108, 2.444, 8.467], [8.425, 5.697, 9.079], [4.044, 0.061, 10.346], [8.321, 7.934, 4.939]]}}, "structure_relaxed_by_dft": {"cubic_cell_side_angstrom": 10.929, "positions_angstrom": {"Hf": [[1.168, 2.021, 0.572], [7.669, 4.038, 4.326], [4.03, 5.108, 3.49], [10.506, 10.924, 3.832]], "Nb": [[0.053, 3.493, 5.314], [0.449, 9.995, 9.769], [0.632, 6.55, 4.139], [4.721, 7.984, 0.949], [7.38, 9.14, 10.005], [10.424, 4.458, 1.752], [7.658, 9.675, 2.422], [9.656, 10.406, 7.199]], "O": [[4.585, 6.58, 2.119], [6.962, 8.269, 3.52], [0.673, 3.174, 7.15], [6.588, 8.329, 1.034], [10.719, 10.463, 5.737], [9.586, 5.307, 0.125], [4.623, 3.563, 2.291], [6.876, 1.66, 8.338], [9.157, 8.613, 1.475], [9.301, 8.348, 6.507], [1.274, 3.862, 1.339], [5.876, 5.02, 4.301], [3.814, 8.013, 7.441], [5.332, 1.783, 6.307], [9.72, 7.214, 3.964], [4.858, 5.492, 7.674], [6.841, 4.38, 9.499], [1.034, 7.883, 5.419], [1.665, 6.972, 8.165], [4.295, 1.039, 3.525], [0.248, 4.562, 3.686], [10.117, 2.573, 1.232], [9.224, 3.612, 5.533], [4.285, 6.485, 5.285], [0.05, 1.932, 4.289], [9.017, 9.728, 9.214], [4.348, 3.016, 8.669], [9.352, 1.436, 6.972], [7.68, 10.572, 0.34], [7.773, 10.553, 6.56], [6.397, 10.924, 2.628], [7.198, 2.301, 1.122], [0.308, 5.612, 5.891], [9.95, 6.409, 8.33], [0.048, 6.437, 1.931], [3.549, 8.978, 4.126], [4.64, 0.321, 8.669], [7.873, 6.031, 5.236], [2.274, 10.009, 10.014], [10.843, 0.285, 0.179], [8.846, 9.688, 4.091], [3.283, 3.473, 4.757], [6.682, 4.062, 6.464], [0.038, 0.492, 8.481], [2.678, 1.688, 10.086], [0.635, 2.866, 9.615], [2.737, 1.806, 7.021], [0.245, 8.173, 10.497], [4.86, 1.097, 0.667], [9.077, 4.032, 8.284], [9.121, 0.367, 2.343], [6.549, 9.457, 8.417], [2.568, 4.74, 8.802], [4.011, 7.014, 10.291], [8.78, 4.399, 2.729], [2.309, 6.178, 3.484], [5.18, 9.436, 10.406], [2.216, 0.882, 1.797], [7.264, 6.371, 7.756], [6.758, 2.418, 3.744], [9.0, 1.817, 9.835], [2.323, 0.431, 4.778], [4.881, 10.257, 6.078], [3.658, 9.424, 1.563], [6.28, 7.913, 5.916], [0.991, 9.808, 3.039], [0.231, 9.091, 7.964], [8.216, 7.298, 10.23]], "Ta": [[2.377, 2.872, 8.543], [6.068, 3.33, 8.136], [0.153, 7.315, 7.125], [3.44, 6.454, 8.592], [6.032, 5.923, 6.121], [8.681, 1.326, 0.682], [9.925, 7.26, 0.546], [4.397, 8.447, 5.698], [5.591, 1.946, 2.295], [2.762, 10.498, 3.108], [6.113, 0.163, 7.31], [3.671, 1.744, 5.336], [10.055, 2.445, 8.376], [8.32, 5.644, 9.039], [4.003, 10.923, 10.349], [8.272, 7.917, 4.915]]}}, "run_times": ["melt and quench on the learned potential PET-MAD-S 1.6, 6 runs (96 to 103 atoms): 4,998 to 7,516 s each on 4 vCPUs (AMD EPYC).", "r²SCAN+rVV10 relaxation in VASP, 6 runs (96 to 103 atoms): 656 to 1,594 s each on 16 vCPUs (AMD EPYC, Intel Xeon).", "r²SCAN response to a field in VASP, 4 runs (96 to 103 atoms): 1,526 to 3,955 s each on 16 vCPUs (AMD EPYC, Intel Xeon).", "r²SCAN+rVV10 force constants in VASP, 4 runs (96 to 103 atoms): 418 to 1,131 s each on 16 vCPUs (AMD EPYC, Intel Xeon).", "r²SCAN+rVV10 elastic constants in VASP, 6 runs (96 to 103 atoms): 838 to 1,405 s each on 16 vCPUs (AMD EPYC, Intel Xeon).", "HSE06 levels in VASP, 4 runs (96 to 103 atoms): 174 to 309 s each on 16 vCPUs (AMD EPYC, Intel Xeon).", "r²SCAN optical spectrum in VASP, 4 runs (96 to 103 atoms): 536 to 1,357 s each on 16 vCPUs (AMD EPYC, Intel Xeon).", "r²SCAN response to a field in VASP (again, by damped steps, as the Born charges had missed their sum rule) (103 atoms): 4,699 s on 16 vCPUs (Intel Xeon)."]}